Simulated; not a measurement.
{"series": "The ions of M(CO)4, in the gas", "what_changes": "the central atom, M", "about": "These values are gathered from the members' own records, and the series may have further members that aren't given here. A pair of members is compared in the methods that have both. The methods disagree on it if two put it in opposite orders, each by more than any stated margin, and it's otherwise too close to tell if one is within that margin. Signs are counted likewise. A percentage is null where the mean size is within the margin. Agreement between methods doesn't show that they're right.", "quantities": [{"quantity": "the vertical ionisation energy, in eV", "methods_and_checks": ["Single points in PySCF, in a triple-zeta basis with diffuse functions (quadruple zeta for CCSD(T)), on ωB97X-D3(BJ) structures, with a shared spin–orbit shift and, unless the value is vertical, zero-point energy. A member may never have been made. The check that follows covers only the members that are marked as within it. On 24 measured vertical ionisation energies of transition metals' compounds (d⁰ and d¹⁰ halides and oxides, metallocenes and two carbonyls), ωB97M-V is off by a mean of 0.22 eV (2.3%), which passes the limit of 5% that was set beforehand, as do its trends."], "members": [{"member": "Cr(CO)4", "note": "It's within the check. ωB97M-V is 0.35 eV from CCSD(T) for this value, so the main value is unsure.", "ωB97M-V": 7.77, "PBE0-D3(BJ)": 8.03, "r²SCAN-D4": 8.29, "B2GP-PLYP-D3(BJ)": 8.83, "CCSD(T)": 8.13}, {"member": "W(CO)4", "ωB97M-V": 8.03, "PBE0-D3(BJ)": 8.32, "r²SCAN-D4": 8.41, "B2GP-PLYP-D3(BJ)": 8.4, "CCSD(T)": 8.26}, {"member": "Mn(CO)4", "note": "ωB97M-V is 0.37 eV from CCSD(T) for this value, so the main value is unsure. CCSD(T) is unsure, since its triples move it by 0.66 eV for this value. Its own record has more doubts.", "ωB97M-V": 7.14, "PBE0-D3(BJ)": 7.46, "r²SCAN-D4": 7.92, "B2GP-PLYP-D3(BJ)": 7.89, "CCSD(T)": 7.51}, {"member": "Fe(CO)4", "note": "The methods disagree on the spin of Fe(CO)4: the singlet is lower in B2GP-PLYP-D3(BJ), by up to 1.11 eV. The relaxed Fe(CO)4 is taken as the triplet in every method. In the reference determinant of B2GP-PLYP-D3(BJ), Fe(CO)4 is a mixture of spins (⟨S²⟩ is 2.44, against 2.00 for a pure triplet), which makes B2GP-PLYP-D3(BJ) less sure.", "ωB97M-V": 7.89, "PBE0-D3(BJ)": 8.25, "r²SCAN-D4": 8.56, "B2GP-PLYP-D3(BJ)": 8.41, "CCSD(T)": 8.18}, {"member": "Ru(CO)4", "ωB97M-V": 8.12, "PBE0-D3(BJ)": 8.32, "r²SCAN-D4": 8.47, "B2GP-PLYP-D3(BJ)": 8.61, "CCSD(T)": 8.35}, {"member": "Co(CO)4", "note": "It's within the check. In the reference determinant of B2GP-PLYP-D3(BJ), Co(CO)4 is a mixture of spins (⟨S²⟩ is 1.35, against 0.75 for a pure doublet), which makes B2GP-PLYP-D3(BJ) less sure.", "ωB97M-V": 7.9, "PBE0-D3(BJ)": 8.13, "r²SCAN-D4": 8.54, "B2GP-PLYP-D3(BJ)": 8.21}, {"member": "Rh(CO)4", "ωB97M-V": 7.34, "PBE0-D3(BJ)": 7.56, "r²SCAN-D4": 7.73, "B2GP-PLYP-D3(BJ)": 7.6}, {"member": "Ir(CO)4", "ωB97M-V": 7.21, "PBE0-D3(BJ)": 7.41, "r²SCAN-D4": 7.51, "B2GP-PLYP-D3(BJ)": 7.25}, {"member": "Ni(CO)4", "note": "ωB97M-V is 0.55 eV from CCSD(T) for this value, so the main value is unsure. CCSD(T) is unsure, since its triples move it by 1.01 eV for this value. Its own record has more doubts.", "ωB97M-V": 8.4, "PBE0-D3(BJ)": 8.58, "r²SCAN-D4": 9.11, "B2GP-PLYP-D3(BJ)": 10.58, "CCSD(T)": 8.95}, {"member": "Pd(CO)4", "ωB97M-V": 8.86, "PBE0-D3(BJ)": 8.98, "r²SCAN-D4": 9.17, "B2GP-PLYP-D3(BJ)": 9.27}, {"member": "Pt(CO)4", "ωB97M-V": 9.14, "PBE0-D3(BJ)": 9.27, "r²SCAN-D4": 9.34, "B2GP-PLYP-D3(BJ)": 9.42}], "agreement": {"margin": 0.05, "all methods": {"on_each_member's_sign": {"agree": 11, "disagree": 0}, "on_each_pair's_order": {"agree": 41, "disagree": 12, "too_close_to_tell": 2}}, "PBE0-D3(BJ) against ωB97M-V": {"on_each_member's_sign": {"agree": 11, "disagree": 0}, "on_each_pair's_order": {"agree": 52, "disagree": 0, "too_close_to_tell": 3}, "mean_difference": 0.228, "mean_absolute_difference_as_percent_of_the_mean_size": 2.9, "mean_absolute_difference_in_changes_between_members_as_percent_of_their_mean_size": 11.8}, "r²SCAN-D4 against ωB97M-V": {"on_each_member's_sign": {"agree": 11, "disagree": 0}, "on_each_pair's_order": {"agree": 48, "disagree": 6, "too_close_to_tell": 1}, "mean_difference": 0.477, "mean_absolute_difference_as_percent_of_the_mean_size": 6.0, "mean_absolute_difference_in_changes_between_members_as_percent_of_their_mean_size": 30.7}, "B2GP-PLYP-D3(BJ) against ωB97M-V": {"on_each_member's_sign": {"agree": 11, "disagree": 0}, "on_each_pair's_order": {"agree": 45, "disagree": 8, "too_close_to_tell": 2}, "mean_difference": 0.606, "mean_absolute_difference_as_percent_of_the_mean_size": 7.6, "mean_absolute_difference_in_changes_between_members_as_percent_of_their_mean_size": 76.9}, "CCSD(T) against ωB97M-V": {"on_each_member's_sign": {"agree": 6, "disagree": 0}, "on_each_pair's_order": {"agree": 14, "disagree": 0, "too_close_to_tell": 1}, "mean_difference": 0.338, "mean_absolute_difference_as_percent_of_the_mean_size": 4.3, "mean_absolute_difference_in_changes_between_members_as_percent_of_their_mean_size": 27.9}}}, {"quantity": "the adiabatic ionisation energy, in eV", "methods_and_checks": ["Single points in PySCF, in a triple-zeta basis with diffuse functions (quadruple zeta for CCSD(T)), on ωB97X-D3(BJ) structures, with a shared spin–orbit shift and, unless the value is vertical, zero-point energy. A member may never have been made. Each ion has the lowest form that any start reached. Other isomers weren't searched for, and may lie lower. The check that follows covers only the members that are marked as within it. On 23 measured adiabatic ionisation energies of transition metals' compounds (small oxides, carbonyls, Cp compounds and three monofluorides), ωB97M-V is off by a mean of 0.22 eV (2.9%), which passes the limit of 5% that was set beforehand, as do its trends."], "members": [{"member": "Cr(CO)4", "note": "It's within the check. The methods disagree on the spin of Cr(CO)4⁺: the quartet is lower in PBE0-D3(BJ) and r²SCAN-D4, by up to 0.15 eV. The relaxed Cr(CO)4⁺ is taken as the sextet in every method. ωB97M-V is 0.86 eV from CCSD(T) for this value, so the main value is unsure. Its own record has more doubts.", "ωB97M-V": 6.25, "PBE0-D3(BJ)": 6.89, "r²SCAN-D4": 7.69, "B2GP-PLYP-D3(BJ)": 7.9, "CCSD(T)": 7.12}, {"member": "W(CO)4", "ωB97M-V": 7.83, "PBE0-D3(BJ)": 8.23, "r²SCAN-D4": 8.36, "B2GP-PLYP-D3(BJ)": 8.31, "CCSD(T)": 8.14}, {"member": "Mn(CO)4", "note": "It's within the check. The methods disagree on the spin of Mn(CO)4⁺: the triplet is lower in r²SCAN-D4 and B2GP-PLYP-D3(BJ), by up to 0.14 eV. The relaxed Mn(CO)4⁺ is taken as the quintet in every method. The methods disagree on the spin of Mn(CO)4⁺: the singlet is lower in r²SCAN-D4, by up to 0.07 eV. The relaxed Mn(CO)4⁺ is taken as the quintet in every method. Its own record has more doubts.", "ωB97M-V": 6.46, "PBE0-D3(BJ)": 7.07, "r²SCAN-D4": 7.91, "B2GP-PLYP-D3(BJ)": 7.74, "CCSD(T)": 7.12}, {"member": "Fe(CO)4", "note": "It's within the check. The methods disagree on the spin of Fe(CO)4: the singlet is lower in B2GP-PLYP-D3(BJ), by up to 1.11 eV. The relaxed Fe(CO)4 is taken as the triplet in every method. The methods disagree on the spin of Fe(CO)4⁺: the quartet is lower in ωB97M-V, by up to 0.05 eV. The relaxed Fe(CO)4⁺ is taken as the doublet in every method. Its own record has more doubts.", "ωB97M-V": 6.96, "PBE0-D3(BJ)": 7.29, "r²SCAN-D4": 7.74, "B2GP-PLYP-D3(BJ)": 7.56, "CCSD(T)": 7.44}, {"member": "Ru(CO)4", "ωB97M-V": 7.14, "PBE0-D3(BJ)": 7.47, "r²SCAN-D4": 7.72, "B2GP-PLYP-D3(BJ)": 7.79, "CCSD(T)": 7.47}, {"member": "Co(CO)4", "note": "It's within the check. The methods disagree on the spin of Co(CO)4⁺: the singlet is lower in B2GP-PLYP-D3(BJ), by up to 0.09 eV. The relaxed Co(CO)4⁺ is taken as the triplet in every method. ωB97M-V lies 0.40 eV outside the other functionals' range for this value, so the main value is unsure. In smaller compounds of transition metals where it did so, CCSD(T) usually lay towards the others. Its own record has more doubts.", "ωB97M-V": 7.02, "PBE0-D3(BJ)": 7.42, "r²SCAN-D4": 8.1, "B2GP-PLYP-D3(BJ)": 7.63}, {"member": "Rh(CO)4", "ωB97M-V": 6.41, "PBE0-D3(BJ)": 6.7, "r²SCAN-D4": 6.99, "B2GP-PLYP-D3(BJ)": 6.76}, {"member": "Ir(CO)4", "ωB97M-V": 6.68, "PBE0-D3(BJ)": 6.99, "r²SCAN-D4": 7.2, "B2GP-PLYP-D3(BJ)": 6.83}, {"member": "Ni(CO)4", "note": "It's within the check. ωB97M-V's adiabatic ionisation energy is 0.58 eV (7%) below the measured value that our check had for this molecule. CCSD(T) is within 0.27 eV of it. ωB97M-V is 0.85 eV from CCSD(T) for this value, so the main value is unsure. Its own record has more doubts.", "ωB97M-V": 7.74, "PBE0-D3(BJ)": 8.07, "r²SCAN-D4": 8.9, "B2GP-PLYP-D3(BJ)": 10.26, "CCSD(T)": 8.59}, {"member": "Pd(CO)4", "ωB97M-V": 7.96, "PBE0-D3(BJ)": 8.17, "r²SCAN-D4": 8.47, "B2GP-PLYP-D3(BJ)": 8.49}, {"member": "Pt(CO)4", "note": "It's within the check.", "ωB97M-V": 8.25, "PBE0-D3(BJ)": 8.35, "r²SCAN-D4": 8.48, "B2GP-PLYP-D3(BJ)": 8.51}], "agreement": {"margin": 0.05, "all methods": {"on_each_member's_sign": {"agree": 11, "disagree": 0}, "on_each_pair's_order": {"agree": 37, "disagree": 15, "too_close_to_tell": 3}}, "PBE0-D3(BJ) against ωB97M-V": {"on_each_member's_sign": {"agree": 11, "disagree": 0}, "on_each_pair's_order": {"agree": 50, "disagree": 3, "too_close_to_tell": 2}, "mean_difference": 0.359, "mean_absolute_difference_as_percent_of_the_mean_size": 5.0, "mean_absolute_difference_in_changes_between_members_as_percent_of_their_mean_size": 21.3}, "r²SCAN-D4 against ωB97M-V": {"on_each_member's_sign": {"agree": 11, "disagree": 0}, "on_each_pair's_order": {"agree": 41, "disagree": 9, "too_close_to_tell": 5}, "mean_difference": 0.805, "mean_absolute_difference_as_percent_of_the_mean_size": 11.3, "mean_absolute_difference_in_changes_between_members_as_percent_of_their_mean_size": 57.7}, "B2GP-PLYP-D3(BJ) against ωB97M-V": {"on_each_member's_sign": {"agree": 11, "disagree": 0}, "on_each_pair's_order": {"agree": 40, "disagree": 12, "too_close_to_tell": 3}, "mean_difference": 0.825, "mean_absolute_difference_as_percent_of_the_mean_size": 11.5, "mean_absolute_difference_in_changes_between_members_as_percent_of_their_mean_size": 91.2}, "CCSD(T) against ωB97M-V": {"on_each_member's_sign": {"agree": 6, "disagree": 0}, "on_each_pair's_order": {"agree": 12, "disagree": 1, "too_close_to_tell": 2}, "mean_difference": 0.583, "mean_absolute_difference_as_percent_of_the_mean_size": 8.3, "mean_absolute_difference_in_changes_between_members_as_percent_of_their_mean_size": 38.1}}}, {"quantity": "the adiabatic electron affinity, in eV", "methods_and_checks": ["Single points in PySCF, in a triple-zeta basis with diffuse functions (quadruple zeta for CCSD(T)), on ωB97X-D3(BJ) structures, with a shared spin–orbit shift and, unless the value is vertical, zero-point energy. A member may never have been made. Each ion has the lowest form that any start reached. Other isomers weren't searched for, and may lie lower. The check that follows covers only the members that are marked as within it. On 36 measured adiabatic electron affinities of transition metals' compounds (mostly oxides and carbonyls, with only two halides), ωB97M-V is off by a mean of 0.20 eV (9.8%), which passes the limit of 12% that was set beforehand, as do its trends."], "members": [{"member": "Cr(CO)4", "note": "It's within the check. In the reference determinant of B2GP-PLYP-D3(BJ), Cr(CO)4⁻ is a mixture of spins (⟨S²⟩ is 0.96, against 0.75 for a pure doublet), which makes B2GP-PLYP-D3(BJ) less sure.", "ωB97M-V": 1.51, "PBE0-D3(BJ)": 1.81, "r²SCAN-D4": 2.01, "B2GP-PLYP-D3(BJ)": 1.73, "CCSD(T)": 1.8}, {"member": "W(CO)4", "note": "It's within the check.", "ωB97M-V": 1.85, "PBE0-D3(BJ)": 2.03, "r²SCAN-D4": 2.16, "B2GP-PLYP-D3(BJ)": 1.98, "CCSD(T)": 1.97}, {"member": "Mn(CO)4", "note": "ωB97M-V is 0.48 eV from CCSD(T) for this value, so the main value is unsure. The double hybrid lies 1.04 eV outside the other functionals' range for this value. Either side may be wrong, as where one determinant describes a species badly. Its own record has more doubts.", "ωB97M-V": 1.96, "PBE0-D3(BJ)": 2.16, "r²SCAN-D4": 2.51, "B2GP-PLYP-D3(BJ)": 3.55, "CCSD(T)": 2.44}, {"member": "Fe(CO)4", "note": "The methods disagree on the spin of Fe(CO)4: the singlet is lower in B2GP-PLYP-D3(BJ), by up to 1.11 eV. The relaxed Fe(CO)4 is taken as the triplet in every method. ωB97M-V is 0.45 eV from CCSD(T) for this value, so the main value is unsure. Its own record has more doubts.", "ωB97M-V": 1.92, "PBE0-D3(BJ)": 2.18, "r²SCAN-D4": 2.58, "B2GP-PLYP-D3(BJ)": 2.08, "CCSD(T)": 2.38}, {"member": "Ru(CO)4", "ωB97M-V": 1.7, "PBE0-D3(BJ)": 1.93, "r²SCAN-D4": 2.12, "B2GP-PLYP-D3(BJ)": 1.96, "CCSD(T)": 1.79}, {"member": "Co(CO)4", "note": "The double hybrid lies 3.28 eV outside the other functionals' range for this value. Either side may be wrong, as where one determinant describes a species badly. In B2GP-PLYP-D3(BJ) the adiabatic affinity is above the vertical detachment energy, by up to 0.11 eV in electronic energy, which a method's own lowest structures and states couldn't give. These are single points on ωB97X-D3(BJ)'s, so at least one of the two values is poor there. Its own record has more doubts.", "ωB97M-V": 2.27, "PBE0-D3(BJ)": 2.54, "r²SCAN-D4": 3.05, "B2GP-PLYP-D3(BJ)": 6.33}, {"member": "Rh(CO)4", "ωB97M-V": 2.56, "PBE0-D3(BJ)": 2.7, "r²SCAN-D4": 2.91, "B2GP-PLYP-D3(BJ)": 3.19}, {"member": "Ir(CO)4", "ωB97M-V": 2.8, "PBE0-D3(BJ)": 2.91, "r²SCAN-D4": 3.05, "B2GP-PLYP-D3(BJ)": 3.17}, {"member": "Ni(CO)4", "note": "It's within the check. In ωB97M-V the anion lies above the neutral and a free electron, so it's at best metastable. In the reference determinant of B2GP-PLYP-D3(BJ), Ni(CO)4⁻ is a mixture of spins (⟨S²⟩ is 0.96, against 0.75 for a pure doublet), which makes B2GP-PLYP-D3(BJ) less sure.", "ωB97M-V": -0.07, "PBE0-D3(BJ)": 0.28, "r²SCAN-D4": 0.49, "B2GP-PLYP-D3(BJ)": -0.46, "CCSD(T)": -0.13}, {"member": "Pd(CO)4", "note": "Pd(CO)4⁻ has 1 stretched or broken Pd–C bond (3.70 Å). Without the long bond, its pieces are C3O3Pd (Hirshfeld charge -0.91) and CO (Hirshfeld charge -0.09). So this value isn't comparable with an intact ion's.", "ωB97M-V": 0.32, "PBE0-D3(BJ)": 0.62, "r²SCAN-D4": 0.77, "B2GP-PLYP-D3(BJ)": 0.41}, {"member": "Pt(CO)4", "note": "Pt(CO)4⁻ has 1 stretched or broken Pt–C bond (3.87 Å). Without the long bond, its pieces are C3O3Pt (Hirshfeld charge -0.96) and CO (Hirshfeld charge -0.04). So this value isn't comparable with an intact ion's.", "ωB97M-V": 0.63, "PBE0-D3(BJ)": 0.8, "r²SCAN-D4": 0.93, "B2GP-PLYP-D3(BJ)": 0.69}], "agreement": {"margin": 0.05, "all methods": {"on_each_member's_sign": {"agree": 10, "disagree": 1}, "on_each_pair's_order": {"agree": 47, "disagree": 5, "too_close_to_tell": 3}}, "PBE0-D3(BJ) against ωB97M-V": {"on_each_member's_sign": {"agree": 10, "disagree": 1}, "on_each_pair's_order": {"agree": 54, "disagree": 0, "too_close_to_tell": 1}, "mean_difference": 0.228, "mean_absolute_difference_as_percent_of_the_mean_size": 14.3, "mean_absolute_difference_in_changes_between_members_as_percent_of_their_mean_size": 8.4}, "r²SCAN-D4 against ωB97M-V": {"on_each_member's_sign": {"agree": 10, "disagree": 1}, "on_each_pair's_order": {"agree": 51, "disagree": 1, "too_close_to_tell": 3}, "mean_difference": 0.466, "mean_absolute_difference_as_percent_of_the_mean_size": 29.2, "mean_absolute_difference_in_changes_between_members_as_percent_of_their_mean_size": 18.1}, "B2GP-PLYP-D3(BJ) against ωB97M-V": {"on_each_member's_sign": {"agree": 11, "disagree": 0}, "on_each_pair's_order": {"agree": 48, "disagree": 4, "too_close_to_tell": 3}, "mean_difference": 0.653, "mean_absolute_difference_as_percent_of_the_mean_size": 45.3, "mean_absolute_difference_in_changes_between_members_as_percent_of_their_mean_size": 104.2}, "CCSD(T) against ωB97M-V": {"on_each_member's_sign": {"agree": 6, "disagree": 0}, "on_each_pair's_order": {"agree": 13, "disagree": 0, "too_close_to_tell": 2}, "mean_difference": 0.23, "mean_absolute_difference_as_percent_of_the_mean_size": 16.6, "mean_absolute_difference_in_changes_between_members_as_percent_of_their_mean_size": 34.5}}}, {"quantity": "the peak of the total cross section for ionisation by electrons, in Å²", "methods_and_checks": ["The binary-encounter-Bethe (BEB) model, on PySCF's Hartree–Fock orbitals with its threshold moved to DFT's ionisation energy, or on G₀W₀'s levels from ωB97X-D3(BJ). Both have core potentials beyond Ne. On 1 measured peak cross section of a transition metal's compound, BEB on Hartree–Fock's levels is off by 0.30 Å² (2.0%), but that is too few to judge."], "members": [{"member": "Cr(CO)4", "BEB on Hartree–Fock's levels": 14.1, "BEB on G₀W₀'s levels": 16.8}, {"member": "W(CO)4", "BEB on Hartree–Fock's levels": 16.3, "BEB on G₀W₀'s levels": 18.8}, {"member": "Mn(CO)4", "note": "The quartet of Mn(CO)4 lies too close to its doublet to be sure of its spin. In the reference determinant of B2GP-PLYP-D3(BJ), Mn(CO)4 is a mixture of spins (⟨S²⟩ is 1.08, against 0.75 for a pure doublet), which makes B2GP-PLYP-D3(BJ) less sure.", "BEB on Hartree–Fock's levels": 13.6, "BEB on G₀W₀'s levels": 16.8}, {"member": "Fe(CO)4", "note": "The methods disagree on the spin of Fe(CO)4: the singlet is lower in B2GP-PLYP-D3(BJ), by up to 1.11 eV. The relaxed Fe(CO)4 is taken as the triplet in every method. In the reference determinant of B2GP-PLYP-D3(BJ), Fe(CO)4 is a mixture of spins (⟨S²⟩ is 2.44, against 2.00 for a pure triplet), which makes B2GP-PLYP-D3(BJ) less sure.", "BEB on Hartree–Fock's levels": 12.8, "BEB on G₀W₀'s levels": 16.0}, {"member": "Ru(CO)4", "BEB on Hartree–Fock's levels": 15.4, "BEB on G₀W₀'s levels": 18.2}, {"member": "Co(CO)4", "note": "In the reference determinant of B2GP-PLYP-D3(BJ), Co(CO)4 is a mixture of spins (⟨S²⟩ is 1.35, against 0.75 for a pure doublet), which makes B2GP-PLYP-D3(BJ) less sure.", "BEB on Hartree–Fock's levels": 12.4, "BEB on G₀W₀'s levels": 15.7}, {"member": "Rh(CO)4", "BEB on Hartree–Fock's levels": 14.8, "BEB on G₀W₀'s levels": 17.9}, {"member": "Ir(CO)4", "BEB on Hartree–Fock's levels": 14.9, "BEB on G₀W₀'s levels": 18.1}, {"member": "Ni(CO)4", "BEB on Hartree–Fock's levels": 13.4, "BEB on G₀W₀'s levels": 15.5}, {"member": "Pd(CO)4", "BEB on Hartree–Fock's levels": 15.8, "BEB on G₀W₀'s levels": 18.1}, {"member": "Pt(CO)4", "BEB on Hartree–Fock's levels": 15.8, "BEB on G₀W₀'s levels": 18.2}], "agreement": {"BEB on G₀W₀'s levels against BEB on Hartree–Fock's levels": {"on_each_member's_sign": {"agree": 11, "disagree": 0}, "on_each_pair's_order": {"agree": 48, "disagree": 3, "too_close_to_tell": 4}, "mean_difference": 2.8, "mean_absolute_difference_as_percent_of_the_mean_size": 19.3, "mean_absolute_difference_in_changes_between_members_as_percent_of_their_mean_size": 32.0}}}, {"quantity": "the mean static electronic polarisability, in Å³", "methods_and_checks": ["ωB97M-V without its VV10 term, in PySCF, with all electrons in x2c-TZVPPall and diffuse functions. The polarisability is the electronic part alone, from the dipole in small static fields. The check that follows covers only the members that are marked as within it. On 16 measured polarisabilities (of hydrides, halides, three metallocenes and OsO4), ωB97M-V is off by a mean of 0.31 Å³ (3.6%), which passes the limit of 6% that was set beforehand, as do its trends."], "members": [{"member": "Cr(CO)4", "ωB97M-V": 14.4}, {"member": "W(CO)4", "ωB97M-V": 16.7}, {"member": "Mn(CO)4", "note": "The quartet of Mn(CO)4 lies too close to its doublet to be sure of its spin. In the reference determinant of B2GP-PLYP-D3(BJ), Mn(CO)4 is a mixture of spins (⟨S²⟩ is 1.08, against 0.75 for a pure doublet), which makes B2GP-PLYP-D3(BJ) less sure.", "ωB97M-V": 15.9}, {"member": "Fe(CO)4", "note": "The methods disagree on the spin of Fe(CO)4: the singlet is lower in B2GP-PLYP-D3(BJ), by up to 1.11 eV. The relaxed Fe(CO)4 is taken as the triplet in every method. In the reference determinant of B2GP-PLYP-D3(BJ), Fe(CO)4 is a mixture of spins (⟨S²⟩ is 2.44, against 2.00 for a pure triplet), which makes B2GP-PLYP-D3(BJ) less sure.", "ωB97M-V": 14.2}, {"member": "Ru(CO)4", "ωB97M-V": 15.3}, {"member": "Co(CO)4", "note": "In the reference determinant of B2GP-PLYP-D3(BJ), Co(CO)4 is a mixture of spins (⟨S²⟩ is 1.35, against 0.75 for a pure doublet), which makes B2GP-PLYP-D3(BJ) less sure.", "ωB97M-V": 13.4}, {"member": "Rh(CO)4", "ωB97M-V": 15.0}, {"member": "Ir(CO)4", "ωB97M-V": 15.4}, {"member": "Ni(CO)4", "ωB97M-V": 12.9}, {"member": "Pd(CO)4", "ωB97M-V": 13.7}, {"member": "Pt(CO)4", "ωB97M-V": 14.3}]}]}